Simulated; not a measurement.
{"formula": "Li2CdSiS4", "space_group": "Pmn2_1", "property": "orbital make-up of the electronic states", "method": {"name": "r²SCAN, with Löwdin's projections of the states", "program": "our DFT code", "known_error": "In our tests on 61 crystals, our DFT code and VASP agreed within 0.05 eV on a centre and 1 point on a share nine times in ten, but another choice of orbitals often changes a share by 10 to 60% of itself, and typically moves a centre by 0.1 eV, or by 0.3 for an early metal's d and 0.7 for a metal's p."}, "notes": ["Our DFT code projects the states on free atoms' orbitals, made orthogonal by Löwdin's method, and our own script averages over energy, so counts and shares are approximate.", "A shell's centre is the mean energy of the middle 80% of its filled states, over all its element's atoms, and its marks are the means around their 10% and 90% points. Its count includes its share of the bonds, so a formally empty shell has one too.", "In our tests against measurement (in arXiv:1505.05245 and arXiv:2007.11150), r²SCAN put the d states of Zn and Cd 1.6 to 3.2 eV too high.", "Energies are from the valence-band top, and states are counted down to −17 eV. A shell may have gaps between its marks, so its centre is a mean and needn't be a level. Weight in a distant band can pull a mark far out, and the centre too.", "The shares of the highest filled and the lowest empty state are means over any states that are degenerate with them. Those within 0.3 eV can differ, since a flatter band nearby can outweigh that state.", "The remaining notes are on the crystal's structure and ground state.", "The gap in r²SCAN is typically 20 to 30% too narrow, by our tests."], "caution": "Some of these results are doubtful; see the notes after them.", "structure": {"cell": {"a": 7.662, "b": 6.801, "c": 6.342}, "sites": [["Li", "4b", 0.2457, 0.1702, 0], ["Cd", "2a", 0, 0.3554, 0.4998], ["Si", "2a", 0, 0.6756, 1.0006], ["S", "2a", 0, 0.3761, 0.903], ["S", "2a", 0, 0.6947, 0.3361], ["S", "4b", 0.223, 0.8282, 0.8825]], "relaxed_in": "r²SCAN", "starting_structure": "a calculated one from the Open Quantum Materials Database"}, "values": {"filled_shells": {"Cd 4d": {"electrons_per_atom": 10.0, "centre_eV": -7.38, "lower_mark_eV": -7.6, "upper_mark_eV": -6.9}, "Si 3p": {"electrons_per_atom": 2.2, "centre_eV": null, "lower_mark_eV": null, "upper_mark_eV": -2.8}, "S 3p": {"electrons_per_atom": 5.0, "centre_eV": -1.79, "lower_mark_eV": -4.5, "upper_mark_eV": -0.4}}, "shares_within_0.3_eV_of_the_valence_band_top_percent": {"S 3p": 97, "Cd 4d": 1, "the rest": 2}, "shares_within_0.3_eV_of_the_conduction_band_bottom_percent": {"S 3p": 14, "Si 3p": 4, "the rest": 81}, "shares_of_the_highest_filled_state_percent": {"S 3p": 97, "Cd 4d": 1, "the rest": 2}, "shares_of_the_lowest_empty_state_percent": {"S 3p": 11, "Si 3p": 4, "the rest": 85}}, "ground_state": {"method": "r²SCAN", "program": "our DFT code", "energy_above_hull_meV_per_atom": 0, "magnetic_order": "none"}, "notes_on_the_results": {"notes": ["Part of Si 3p lies far down, among the s bands, which pull its lower mark down to −12.0 eV, and can pull its centre too, which comes out at −6.34 eV, so neither is given as a value.", "The rest of the states lies in shells that aren't named, such as most elements' outer s, or in no orbital, as between the atoms. At the conduction-band bottom it is so large that the named shells are a poor description. Most metals' empty p shells aren't projected on, so their neighbours' counts and shares take in part of that weight."]}, "run_times": {"this_property": ["Our DFT code, r²SCAN single point with density of states (16 atoms, 4×4×4 k-mesh, 576-point k-mesh for the density of states): 29 s on 16 vCPUs (AMD EPYC)."]}}